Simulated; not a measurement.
{"formula": "C27H26O5S", "space_group": "P1", "property": "refractive index and optical absorption", "method": {"name": "r²SCAN+rVV10 by independent particles, moved to HSE06's gap, without excitons, local fields, phonons or spin–orbit coupling", "program": "dft", "known_error": "In our tests on three crystals of molecules or rare-gas atoms the refractive index was 6 to 9% too high, partly because their relaxed cells are denser than the measured ones."}, "notes": ["Local fields, which are strong in a molecule or a molecular ion, would lower the index most along its bonds, and can halve the birefringence, though they hardly changed a carbonate's.", "The onsets rest on HSE06's gap, which is too narrow in such crystals, and leave out excitons, which lower a real edge and so take back much of that error, or reverse it. In our two tests, that gap lay 0.3 and 0.4 eV above the measured edge of absorption.", "Coordinates of k are in the reciprocal axes of the conventional cell.", "The remaining notes are on the crystal's structure and ground state.", "In a crystal of molecules, the gap in r²SCAN+rVV10 was typically 35 to 45% narrower than by G₀W₀ in our tests."], "structure": {"cell": {"a": 4.585, "b": 11.165, "c": 11.859, "alpha": 115.06, "beta": 97.26, "gamma": 94.35}, "sites": [["C", "1a", 0, 0, 0], ["C", "1a", 0.0027, 0.6053, 0.6748], ["C", "1a", 0.0086, 0.8338, 0.6791], ["C", "1a", 0.0381, 0.3871, 0.6451], ["C", "1a", 0.1151, 0.238, 0.2205], ["C", "1a", 0.1742, 0.7438, 0.7243], ["C", "1a", 0.2003, 0.1053, 0.0091], ["C", "1a", 0.2236, 0.6633, 0.1106], ["C", "1a", 0.2445, 0.3027, 0.6757], ["C", "1a", 0.2572, 0.224, 0.1193], ["C", "1a", 0.3158, 0.1871, 0.5829], ["C", "1a", 0.3395, 0.5655, 0.139], ["C", "1a", 0.3671, 0.3435, 0.8022], ["C", "1a", 0.3572, 0.7959, 0.1814], ["C", "1a", 0.512, 0.1139, 0.6169], ["C", "1a", 0.5607, 0.2696, 0.8357], ["C", "1a", 0.5832, 0.5979, 0.2342], ["C", "1a", 0.5992, 0.8296, 0.2776], ["C", "1a", 0.635, 0.1546, 0.7429], ["C", "1a", 0.713, 0.7307, 0.3049], ["C", "1a", 0.7397, 0.4105, 0.4823], ["C", "1a", 0.8065, 0.7654, 0.5494], ["C", "1a", 0.8578, 0.014, 0.1007], ["C", "1a", 0.8877, 0.5538, 0.5341], ["C", "1a", 0.9162, 0.1327, 0.2115], ["C", "1a", 0.9404, 0.871, 0.8821], ["C", "1a", 0.9676, 0.6272, 0.005], ["H", "1a", 0.0441, 0.6388, 0.926], ["H", "1a", 0.073, 0.5595, 0.4852], ["H", "1a", 0.161, 0.3305, 0.3068], ["H", "1a", 0.1671, 0.9142, 0.6819], ["H", "1a", 0.2198, 0.1551, 0.4846], ["H", "1a", 0.2356, 0.4622, 0.0855], ["H", "1a", 0.3138, 0.0933, 0.9309], ["H", "1a", 0.2682, 0.8737, 0.1615], ["H", "1a", 0.3125, 0.4343, 0.8739], ["H", "1a", 0.3952, 0.7364, 0.6996], ["H", "1a", 0.418, 0.3047, 0.1273], ["H", "1a", 0.5695, 0.0249, 0.5439], ["H", "1a", 0.5391, 0.4067, 0.523], ["H", "1a", 0.6564, 0.3018, 0.9344], ["H", "1a", 0.621, 0.8212, 0.55], ["H", "1a", 0.6738, 0.5211, 0.2551], ["H", "1a", 0.6799, 0.3642, 0.3795], ["H", "1a", 0.7011, 0.9329, 0.3325], ["H", "1a", 0.7002, 0.9316, 0.0917], ["H", "1a", 0.7867, 0.0973, 0.7693], ["H", "1a", 0.7748, 0.7999, 0.8901], ["H", "1a", 0.8064, 0.1436, 0.2904], ["H", "1a", 0.8089, 0.6062, 0.7214], ["H", "1a", 0.7976, 0.692, 0.0349], ["H", "1a", 0.8393, 0.3913, 0.6896], ["H", "1a", 0.8642, 0.5242, 0.9707], ["O", "1a", 0.1939, 0.5195, 0.6959], ["O", "1a", 0.2087, 0.8174, 0.8582], ["O", "1a", 0.6751, 0.6344, 0.5184], ["O", "1a", 0.8273, 0.8897, 0.7732], ["O", "1a", 0.9469, 0.3353, 0.5134], ["S", "1a", 0.0159, 0.7754, 0.4303]], "relaxed_in": "r²SCAN+rVV10", "starting_structure": "a measured one from the Crystallography Open Database"}, "values": {"refractive_index_at_long_wavelengths": 1.74, "electronic_permittivity": 3.03, "refractive_index_at_589_nm": 1.78, "refractive_index_at_589_nm_by_polarisation": {"at 27° from a": 1.7, "at 20° from b": 1.79, "at 43° from c": 1.85}, "birefringence_at_long_wavelengths": 0.135, "birefringence_at_589_nm": 0.152, "abbe_number": 28, "onset_of_direct_absorption_at_1_per_μm_eV": 4.65, "onset_above_band_gap_eV": 0.07, "onset_of_direct_absorption_at_10_per_μm_eV": 5.18, "direct_absorption_at_589_nm_per_μm": 0, "efficiency_of_an_ideal_solar_cell_0.5_μm_thick_by_direct_absorption_percent": 0.0}, "ground_state": {"method": "r²SCAN+rVV10", "program": "dft", "energy_above_hull_meV_per_atom": 208, "magnetic_order": "none"}, "notes_on_the_results": {"notes": ["Every transition is moved up by 0.81 eV, which makes the least direct gap 4.65 eV, as in HSE06. The band gap in HSE06 is 4.59 eV, and without phonons nothing is absorbed between the two.", "The transition across r²SCAN+rVV10's least direct gap, at the zone-boundary point k = (0.5, 0, 0), is weak: its Kane energy 2|p|²/m is 0.88 eV, as a mean over polarisations. The first transition at that point whose mean Kane energy is 1 eV or more lies 0.76 eV higher.", "Some polarisation reaches 1 per μm at 4.65 eV, and at 5.24 eV all of them do, a spread of 0.59 eV. The first polarisation lies at 47° from a and the last at 36° from a, 80° apart.", "Up to 12 eV, the mean ε₂, smoothed by 0.1 eV, has a peak of 5.8 at 6.1 eV."]}, "run_times": {"this_property": ["HSE06 single point with band energies (59 atoms, 16 k-points, bands at 4 k-points): 49 s on 32 vCPUs (Intel Xeon).", "r²SCAN+rVV10 single point with independent-particle optics (59 atoms, 40 k-points, 20-point k-mesh for the optics, 221 bands, k·p interpolation between the k-points): 44 s on 16 vCPUs (AMD EPYC).", "r²SCAN+rVV10 single point with independent-particle optics (59 atoms, 40 k-points, 1 k-point for the optics, 87 empty bands): 50 s on 16 vCPUs (AMD EPYC).", "Together these used 51 vCPU-minutes."]}}